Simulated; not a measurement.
{"material": "amorphous Ge₆₁Pb₃₉ oxide", "family": "optical oxide films and glasses", "design": {"base": "Ge", "second": "Pb", "second_percent": 39, "third": null, "third_percent": 0, "fourth": null, "fourth_percent": 0}, "nominal_atomic_percent": {"Ge": 23.37, "O": 61.69, "Pb": 14.94}, "method": "One cell of this glass, which learned potentials quenched from the melt and DFT then relaxed. One cell's values scatter about the glass's. Springs kept the hot anions from pairing. So fast a quench leaves more disorder than a real glass has, and the composition may really crystallise or unmix. VASP then calculated the cells in r²SCAN+rVV10 at one k-point, without spin. A cell counts as relaxed if no force is over 0.15 eV/Å. A learned potential proposes how the ions follow a strain or a field, and directions in which it slides are pinned. That can leave one cell's modulus a fifth too high. The moduli are Voigt's averages, an upper bound. Neighbours are counted within 1.32 times the cation's usual distance to its three nearest anions, and their means are over the cations. The mean bond length averages each kind of bond's median. The formation energy is from the elements' crystals and molecules, whose runs had their own cutoff and k-meshes, with no correction. The electrons' responses are plain r²SCAN's. The spectrum is of independent electrons on a finer mesh, with the empty bands raised by HSE06's shift. Tauc's line is fitted where α is 30,000 to 200,000 per cm, and no gap is given where it ends well below the cells' lowest transitions. The index is at 633 nm, from ε∞ in a finite field, with that spectrum's dispersion.", "check_against_measurements": {"summary": "Against measurements on dense films and bulk glasses of oxides and oxynitrides, this method's mean error, and its root-mean-square error in a change, were: density 1% low and 5% (45 cases); Young's modulus 18% low and 21% (29 cases); index 1% high and 3% (34 cases); dielectric constant κ 3% low and 37% (76 cases); Tauc gap 13% low and 23% (31 cases, and 1 with no value). Over amorphous materials of all sorts, they were 1% high and 2% for 50 bond lengths, and 1% high and 13% for 53 coordination numbers. No formation energy or thermal conductivity was compared.", "properties": {"density": {"bar": "met", "least_change_taken_as_resolved": "12%"}, "Young's modulus": {"bar": "missed, with an error in a change of 21% (23% among films), against a bar of 11% and 64% for predicting no change", "least_change_taken_as_resolved": "26%"}, "refractive index": {"bar": "missed, with an error in a change of 4.1% among films, against a bar of 3.5% and 19% for predicting no change", "least_change_taken_as_resolved": "7%"}, "dielectric constant κ": {"bar": "missed, with an error in a change of 37% (45% among films), against a bar of 15% and 90% for predicting no change", "least_change_taken_as_resolved": "57%"}, "Tauc gap": {"bar": "missed, with an error in a change of 23%, against a bar of 9% and 39% for predicting no change", "least_change_taken_as_resolved": "26%"}, "mean bond length": {"bar": "missed, with an error in a change of 2.7% among films, against a bar of 2% and 22% for predicting no change", "least_change_taken_as_resolved": "4%"}, "mean coordination number": {"bar": "missed, with an error in a change of 13% (15% among films), against a bar of 10% and 69% for predicting no change", "least_change_taken_as_resolved": "17%"}}}, "atoms_in_the_cell": {"Ge": 24, "O": 63, "Pb": 15}, "density_g_per_cm3": 5.984, "youngs_modulus_gpa": 44.552, "mean_coordination": 4.59, "mean_bond_length_angstrom": 2.112, "formation_energy_ev_per_atom": -1.645, "static_dielectric_constant": 12.342, "refractive_index": 1.976, "tauc_gap_ev": 3.833, "bulk_modulus_gpa": 37.361, "shear_modulus_gpa": 17.119, "electronic_dielectric_constant": 3.739, "hse06_gap_between_levels_at_gamma_ev": 3.962, "failures": [], "structure_from_the_learned_potential": {"cubic_cell_side_angstrom": 11.86, "positions_angstrom": {"Ge": [[5.91, 6.262, 7.514], [0.925, 8.439, 6.579], [2.601, 4.841, 9.592], [8.373, 2.205, 4.639], [2.972, 6.063, 6.665], [5.395, 7.431, 1.47], [0.995, 11.494, 3.484], [2.167, 10.095, 9.064], [4.739, 10.751, 0.571], [10.542, 3.972, 6.059], [8.622, 4.672, 2.713], [9.318, 11.075, 11.051], [5.163, 4.539, 11.576], [1.117, 7.601, 10.91], [8.135, 4.574, 10.085], [7.709, 8.956, 7.522], [0.87, 1.829, 5.566], [3.556, 0.914, 4.422], [4.173, 1.894, 1.352], [0.253, 2.872, 8.544], [6.347, 11.028, 9.496], [10.427, 2.196, 11.06], [7.545, 9.683, 1.639], [10.72, 6.483, 4.032]], "O": [[11.672, 3.11, 5.023], [11.203, 4.096, 7.684], [0.773, 7.44, 0.735], [2.371, 2.209, 4.754], [7.131, 7.956, 1.5], [8.779, 0.534, 4.6], [9.709, 0.764, 11.832], [5.908, 4.894, 6.443], [6.385, 9.51, 8.547], [2.339, 6.44, 10.253], [0.365, 0.228, 5.092], [8.133, 9.956, 3.23], [8.161, 4.55, 8.362], [3.118, 4.806, 7.93], [2.737, 11.364, 3.772], [3.105, 5.425, 5.11], [5.706, 0.459, 8.6], [4.386, 7.146, 7.005], [8.938, 2.958, 3.15], [9.134, 8.817, 8.509], [1.499, 6.888, 7.223], [5.086, 3.455, 1.134], [7.992, 4.539, 1.124], [6.709, 2.411, 5.051], [4.503, 1.614, 3.099], [0.565, 0.839, 2.317], [7.978, 9.943, 6.131], [11.088, 8.494, 6.335], [3.071, 10.947, 0.96], [7.986, 11.475, 9.96], [11.12, 1.784, 9.475], [11.472, 3.002, 0.253], [10.28, 5.583, 5.525], [1.957, 9.125, 10.54], [3.812, 4.07, 10.581], [2.531, 2.145, 0.896], [10.245, 5.413, 2.661], [5.17, 6.214, 0.161], [4.513, 8.752, 0.756], [6.148, 10.73, 1.674], [0.348, 9.946, 3.088], [8.771, 9.897, 0.39], [2.291, 11.779, 9.423], [6.592, 3.916, 10.765], [1.275, 3.692, 9.681], [5.036, 6.819, 3.024], [8.927, 3.054, 10.699], [7.576, 5.369, 3.898], [3.606, 9.578, 8.254], [2.126, 9.014, 5.48], [0.828, 9.612, 8.011], [9.11, 2.98, 6.099], [5.373, 10.366, 10.795], [9.559, 7.773, 3.906], [10.725, 10.529, 10.253], [1.029, 1.862, 7.324], [5.05, 0.783, 0.344], [9.006, 6.005, 10.502], [7.231, 7.341, 6.945], [0.5, 6.895, 3.949], [11.408, 7.32, 10.215], [4.195, 0.398, 5.949], [5.845, 6.189, 9.219]], "Pb": [[10.17, 9.911, 4.535], [10.104, 6.682, 8.382], [0.776, 3.105, 2.117], [7.286, 7.553, 4.297], [6.809, 3.003, 7.344], [1.422, 0.2, 0.048], [10.538, 10.593, 8.029], [1.864, 8.196, 2.776], [5.061, 4.626, 4.167], [10.105, 7.137, 0.317], [6.855, 11.334, 4.623], [4.602, 8.032, 10.049], [3.717, 1.271, 8.141], [7.503, 2.383, 0.705], [4.172, 9.515, 6.121]]}}, "structure_relaxed_by_dft": {"cubic_cell_side_angstrom": 11.759, "positions_angstrom": {"Ge": [[5.898, 6.145, 7.458], [0.891, 8.371, 6.499], [2.559, 4.798, 9.498], [8.317, 2.134, 4.543], [2.947, 6.006, 6.583], [5.316, 7.371, 1.461], [1.031, 11.382, 3.451], [2.125, 10.048, 9.007], [4.672, 10.669, 0.579], [10.416, 3.936, 6.024], [8.6, 4.609, 2.662], [9.28, 10.975, 10.958], [5.107, 4.504, 11.452], [1.109, 7.548, 10.867], [8.034, 4.549, 9.951], [7.665, 8.875, 7.465], [0.865, 1.808, 5.509], [3.568, 0.936, 4.403], [4.106, 1.888, 1.309], [0.239, 2.819, 8.492], [6.294, 10.94, 9.421], [10.326, 2.197, 10.989], [7.475, 9.59, 1.609], [10.661, 6.43, 4.015]], "O": [[11.556, 3.09, 4.974], [11.065, 4.046, 7.656], [0.801, 7.336, 0.798], [2.358, 2.225, 4.69], [7.057, 7.867, 1.43], [8.724, 0.459, 4.516], [9.622, 0.76, 0.025], [5.849, 4.799, 6.355], [6.309, 9.429, 8.449], [2.334, 6.401, 10.167], [0.392, 0.181, 5.08], [8.035, 9.82, 3.218], [8.056, 4.545, 8.219], [3.058, 4.717, 7.829], [2.772, 11.253, 3.782], [3.076, 5.394, 5.012], [5.656, 0.485, 8.544], [4.374, 7.069, 6.97], [8.927, 2.888, 3.074], [9.07, 8.784, 8.486], [1.486, 6.839, 7.178], [5.032, 3.454, 1.137], [7.961, 4.51, 1.069], [6.636, 2.305, 4.923], [4.491, 1.608, 3.048], [0.571, 0.886, 2.355], [7.922, 9.85, 6.061], [10.941, 8.427, 6.279], [3.019, 10.952, 1.001], [7.952, 11.379, 9.855], [11.039, 1.701, 9.429], [11.331, 3.053, 0.289], [10.146, 5.552, 5.503], [1.94, 9.081, 10.494], [3.769, 3.992, 10.462], [2.47, 2.192, 0.859], [10.248, 5.315, 2.652], [5.077, 6.182, 0.139], [4.412, 8.716, 0.81], [6.105, 10.679, 1.671], [0.383, 9.848, 2.998], [8.732, 9.781, 0.385], [2.246, 11.735, 9.382], [6.523, 3.844, 10.655], [1.226, 3.662, 9.642], [4.979, 6.757, 3.024], [8.839, 3.02, 10.536], [7.543, 5.269, 3.865], [3.576, 9.54, 8.205], [2.104, 8.972, 5.421], [0.802, 9.559, 7.932], [9.013, 2.897, 6.036], [5.357, 10.241, 10.729], [9.484, 7.693, 3.79], [10.706, 10.462, 10.166], [1.037, 1.83, 7.269], [5.001, 0.798, 0.283], [8.885, 5.991, 10.382], [7.222, 7.239, 6.91], [0.542, 6.861, 4.045], [11.299, 7.27, 10.17], [4.192, 0.469, 5.956], [5.794, 6.067, 9.169]], "Pb": [[10.088, 9.858, 4.453], [10.046, 6.652, 8.302], [0.767, 3.169, 2.144], [7.239, 7.46, 4.284], [6.774, 2.905, 7.243], [1.327, 0.234, 0.061], [10.448, 10.581, 7.939], [1.925, 8.104, 2.788], [5.011, 4.537, 4.08], [9.962, 7.047, 0.344], [6.747, 11.231, 4.562], [4.556, 7.947, 9.929], [3.669, 1.351, 8.143], [7.413, 2.325, 0.686], [4.152, 9.457, 6.077]]}}, "run_times": ["melt and quench on the learned potential PET-MAD-S 1.6 (with VASP's single points, to correct its pressure), 6 runs (99 to 102 atoms): 8,213 to 15,341 s each on 4 vCPUs (AMD EPYC).", "r²SCAN+rVV10 relaxation in VASP, 6 runs (99 to 102 atoms): 1,054 to 6,602 s each on 16 vCPUs (AMD EPYC).", "r²SCAN response to a field in VASP, 3 runs (99 to 102 atoms): 3,054 to 3,288 s each on 16 vCPUs (AMD EPYC).", "r²SCAN+rVV10 force constants in VASP, 3 runs (99 to 102 atoms): 1,494 to 2,337 s each on 16 vCPUs (AMD EPYC).", "r²SCAN+rVV10 elastic constants in VASP, 6 runs (99 to 102 atoms): 2,008 to 4,043 s each on 16 vCPUs (AMD EPYC).", "HSE06 levels in VASP, 4 runs (99 to 102 atoms): 319 to 540 s each on 16 vCPUs (AMD EPYC, Intel Xeon).", "r²SCAN optical spectrum in VASP, 4 runs (99 to 102 atoms): 1,339 to 1,653 s each on 16 vCPUs (AMD EPYC).", "r²SCAN response to a field in VASP, with no result: 14,567 s on 16 vCPUs (AMD EPYC).", "r²SCAN response to a field in VASP (again, by damped steps, as the Born charges had missed their sum rule), 2 runs (99 to 102 atoms): 4,805 to 4,829 s each on 16 vCPUs (AMD EPYC)."]}